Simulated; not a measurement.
{"formula": "Ac2Ni2Se", "space_group": "R-3m", "property": "optical response and colour of a metal", "method": {"name": "r²SCAN+rVV10", "program": "dft", "known_error": "In our tests on 21 metals, its reflectance near 633 nm missed the measured one by 4 percentage points in the median, but by 19 to 28 in copper, TiN and AuAl₂, and in an earlier test by 38 in VN."}, "notes": ["The spectrum is that of independent particles, without local fields or spin–orbit coupling. The free electrons' damping isn't calculated, but taken as 0.1 eV. The transitions between bands are smeared by 0.1 eV, and their lifetimes, which would smooth peaks and dips, are left out.", "A reflectance is a flat surface's at normal incidence, and the colour is that of its mirror reflection in daylight. They and ε are means over polarisations. The film is free-standing and has that mean ε, and the sunlight is AM1.5G. The sphere is far smaller than the wavelength, and a value for a range is a mean over photon energy.", "These are the figures of the magnetic order that is given, and can change much with that order. The plasma energy and colour can be far off if the moments are false.", "The lowest plasmon is taken as the first energy at which ε₁ rises through zero with an ε₂ under 2, or under 5 if that zero is sharp. The strongest peak of energy loss can lie far higher. Over 8 eV ε₁ often grazes zero, so the plasmon can be many eV wide, and another zero could have counted. Its energy hasn't been tested against measurement."], "caution": "The crystal's structure or ground state is in some doubt; see the notes after the results.", "structure": {"cell": {"a": 4.18, "c": 24.891}, "sites": [["Ac", "6c", 0, 0, 0.4189], ["Ni", "6c", 0, 0, 0.1679], ["Se", "3a", 0, 0, 0]], "relaxed_in": "r²SCAN+rVV10", "starting_structure": "a guess, made by putting other elements into another crystal's structure, and relaxing or resizing it with learned potentials"}, "values": {"unscreened_plasma_energy_of_free_electrons_eV": 2.93, "least_unscreened_plasma_energy_over_polarisations_eV": 2.82, "polarisation_of_plasmon_and_onset": "none, as they are those of the mean ε", "lowest_plasmon_eV": 11.55, "interband_onset_eV": null, "reflectance_percent": {"450 nm": 37, "550 nm": 40, "633 nm": 42, "650 nm": 43}, "permittivity_at_633_nm": {"ε1": 1.6, "ε2": 11}, "interband_ε2": {"0.5 eV": 22, "0.75 eV": 13, "1 eV": 15, "1.25 eV": 20, "1.5 eV": 17, "2 eV": 10, "3 eV": 9.0, "5 eV": 7.4}, "colour_CIELAB": {"L*": 70, "a*": 0, "b*": 4, "C*": 4}, "sunlight_absorbed_by_an_opaque_piece_percent": 55, "daylight_through_a_10_nm_film_percent": 41, "width_of_hyperbolic_range_eV": 0.0, "absorption_of_a_small_sphere_in_water_um2_per_um3": {"400 to 700 nm": 19, "700 to 1350 nm": 7.3}, "mean_interband_ε2_from_800_to_2500_nm": 17}, "ground_state": {"method": "r²SCAN+rVV10", "program": "dft", "energy_above_hull_meV_per_atom": 0, "magnetic_order": "ferromagnetic", "kind_of_order_is_decided_in_this_method": false}, "notes_on_the_results": {"notes": ["The free electrons' plasma energy is 2.93 eV (3.0 across c and 2.8 along c). The mean ε₁ first rises through zero at 0.79 eV, but with an ε₂ of 14 that is too damped to count as a plasmon. The lowest zero that is sharp, or has little loss, is the plasmon at 11.55 eV.", "Up to 8 eV, the mean ε₂ of the transitions between bands has a local peak of 21 at 1.3 eV. It is already over 1 at 0.3 eV, the lowest energy that is looked at, so no onset is given. A clear window, in which it stays under 1 just above the plasmon, is looked for only where the plasmon lies under 5 eV.", "At 633 nm, by axis, ε is −0.92 + 13i across c and 6.6 + 6.8i along c. Depending on the polarisation, it reflects 48% across c and 30% along c, a contrast of 18 points.", "The absorption of a small sphere of it in water has no strong, clear peak between 0.5 and 5 eV, but rises to 50 μm² per μm³ by 5 eV. The sphere's plasmon needs ε₁ near −3.5 and a small ε₂.", "From 1.40 eV to 2.36 eV, ε₁ is negative for one polarisation and positive for another, and that is the widest of several such stretches. But to count as hyperbolic it has to be larger in size than ε₂ in both, and no such range is 0.05 eV wide. Within that stretch it comes nearest at 1.52 eV, where ε is −2.0 + 20i across c and 5.4 + 9.9i along c.", "The remaining notes are on the crystal's structure and ground state.", "The magnetic order is undecided, since the lowest states are too close to rank with confidence. DFT often gives a metal weak moments that the real one lacks, so this one's may not be real."]}, "run_times": {"this_property": ["r²SCAN+rVV10 single point with independent-particle optics (5 atoms, 722 k-points, 70 empty bands, k·p interpolation between the k-points, spin-polarised): 2.6 h on 16 vCPUs (Intel Xeon)."]}}